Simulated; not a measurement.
{"formula": "K2WBr2Cl4", "space_group": "I4/m", "property": "altermagnetism and spin splitting", "method": {"name": "r²SCAN+U+rVV10 (U = 3 eV on W)", "program": "dft", "known_error": "Its classing of a given order agreed with a second analysis for all 137 antiferromagnets in our tests, so it is as sure as the calculated order and structure."}, "notes": ["The values leave out spin–orbit coupling.", "The remaining notes are on the crystal's structure and ground state.", "The magnetic orders were compared without spin–orbit coupling, which is strong on W, and can change which is lowest.", "r²SCAN+U+rVV10 can choose the wrong magnetic order, or give one to a crystal that really has none."], "caution": "The crystal's structure or ground state is in some doubt; see the notes after the results.", "values": {"is_altermagnet": false, "largest_spin_moment_within_a_sphere_μB": 1.26}, "structure": {"cell": {"a": 6.79, "c": 10.77}, "sites": [["K", "4d", 0, 0.5, 0.25], ["W", "2a", 0, 0, 0], ["Br", "4e", 0, 0, 0.2412], ["Cl", "8h", 0.184, 0.298, 0]], "relaxed_in": "r²SCAN+U+rVV10 (U = 3 eV on W)", "starting_structure": "a calculated one, made by putting other elements into a structure from the Materials Project or the Crystallography Open Database and relaxing it with the learned potential PET-OMat"}, "ground_state": {"method": "r²SCAN+U+rVV10", "program": "dft", "energy_above_hull_meV_per_atom": 0, "magnetic_order": "antiferromagnetic"}, "notes_on_the_results": {"notes": ["In the calculated order, spins are parallel out to 6.79 Å, and opposed in all of the W–W pairs at 7.21 Å and in none at 9.60 Å. The real crystal's pattern can be another.", "It isn't an altermagnet, since a translation takes one spin's atoms to the other's, which makes the two spins' bands the same at every k-point. None of the orders that were searched is one.", "The remaining notes are on the crystal's structure and ground state.", "The gap in r²SCAN+U+rVV10 may be too narrow, but a U on Mo or W can also open a gap in a crystal that is really a metal."]}}